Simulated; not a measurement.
{"formula": "Bi3AsSe2", "space_group": "C2/c", "property": "relaxed structure and formation energy", "method": {"name": "r²SCAN+rVV10", "program": "our DFT code", "known_error": "On compounds with a large volume per atom in our tests, it missed measured formation enthalpies by 0.06 eV per atom and volumes by 1.7% on average. Its competing phases and elements may have used any of our builds. Put on one zero, their energies agreed within 0.13 meV per atom in nine of ten, but about one magnetic run in fifty ended in another state."}, "notes": ["DFT took every step of the relaxation. No distortion of lower symmetry was looked for, except any that an order of spins or orbitals brings, so the crystal may be unstable against one.", "The values with spin–orbit coupling rest on a further run, with no atom moved. All the others leave it out. In our tests on six compounds, our DFT code and VASP differed by 0.01 eV per atom on average in the coupling's effect on the formation energy.", "The hull is built from a list of measured and predicted phases of these elements, in the same method. Most of those were relaxed by a learned potential and then loosely by DFT, which in a few left the potential's cell as it was.", "Without spin–orbit coupling, which lowers free atoms of Tl, Pb, Bi and Po, the cohesive energy is too high.", "The states at the Fermi level are averaged over about 0.1 eV.", "A label such as Bi1 counts that element's sites, in the structure's order.", "The formation energy is relative to rhombohedral Bi, grey As and trigonal Se.", "Our list of phases has no other structure of this formula, so none was compared."], "caution": "Some of these results are doubtful; see the notes after them.", "structure": {"cell": {"a": 6.968, "b": 13.871, "c": 7.427, "beta": 113.91}, "sites": [["Bi", "4c", 0.25, 0.25, 0], ["Bi", "8f", 0.2392, 0.0779, 0.4997], ["As", "4e", 0, 0.9184, 0.25], ["Se", "4e", 0, 0.2452, 0.25], ["Se", "4e", 0, 0.584, 0.25]], "relaxed_in": "r²SCAN+rVV10", "before_relaxation": {"source": "a calculated one from the Alexandria database", "space_group": "C2/c", "cell": {"a": 6.997, "b": 13.72, "c": 7.678, "beta": 112.9}, "sites": [["Bi", "4c", 0.25, 0.25, 0], ["Bi", "8f", 0.2374, 0.0786, 0.4979], ["As", "4e", 0, 0.9168, 0.25], ["Se", "4e", 0, 0.2468, 0.25], ["Se", "4e", 0, 0.5841, 0.25]]}}, "values": {"formation_energy_eV_per_atom": -0.134, "energy_above_hull_meV_per_atom": 125, "cohesive_energy_eV_per_atom": 2.82, "band_gap_eV": 0.0, "states_at_fermi_level_per_eV_per_atom": 0.5, "unenhanced_sommerfeld_coefficient_mJ_per_K2_per_mol_of_atoms": 1.17, "density_g_per_cm3": 8.7, "volume_Å3_per_atom": 27.34, "magnetic_order": "none", "formation_energy_with_spin_orbit_eV_per_atom": -0.12, "band_gap_with_spin_orbit_eV": 0.0, "states_at_fermi_level_with_spin_orbit_per_eV_per_atom": 0.47, "dimensions_of_bonding": 3, "is_polar": false, "nearest_neighbours_Å": {"Bi–As": 2.93, "Bi–Se": 3.01}, "neighbours": {"Bi1": "4 Se (2 at 3.02 and 2 at 3.03 Å) and 2 As at 3.05 Å [BiSe₄As₂ octahedron, angles 81 to 99°]", "Bi2": "2 As at 2.93 and 2.96 Å and 4 Se at 3.01 to 3.17 Å [BiAs₂Se₄ octahedron, angles 79 to 99°]", "As": "6 Bi (2 at 2.93, 2 at 2.96 and 2 at 3.05 Å)", "Se1": "6 Bi (4 at 3.02 and 2 at 3.17 Å)", "Se2": "6 Bi (2 at 3.01, 2 at 3.03 and 2 at 3.08 Å)"}, "shortest_distances_of_other_pairs_Å": {"Bi–Bi": 3.85}, "lowest_mixture_of_other_formulas": [{"formula": "Bi2Se3", "space_group": "R-3m", "share_of_atoms": 0.556, "formation_energy_eV_per_atom": -0.439, "structure_is_from": "the Materials Project"}, {"formula": "BiAs", "space_group": "R3m", "share_of_atoms": 0.333, "formation_energy_eV_per_atom": -0.046, "structure_is_by_analogy": true}, {"formula": "Bi", "share_of_atoms": 0.111}], "energy_above_that_mixture_meV_per_atom": 125, "lower_form_from_a_second_start": {"space_group": "C2/c", "cell": {"a": 8.136, "b": 12.233, "c": 6.901, "beta": 106.93}, "sites": [["Bi", "4c", 0.25, 0.25, 0], ["Bi", "8f", 0.2342, 0.0779, 0.4965], ["As", "4e", 0, 0.9175, 0.25], ["Se", "4e", 0, 0.2429, 0.25], ["Se", "4e", 0, 0.5867, 0.25]]}}, "notes_on_the_results": {"notes": ["Through its 2 As and 4 Se, each Bi shares edges with 12 Bi, and corners with 6 Bi (Bi–As/Se–Bi 177 to 178°).", "Started from a learned potential's guess instead, DFT relaxes the crystal into another form, with space group C2/c and 27.38 Å³ per atom, which is 6 meV per atom lower, and which the energy above the hull doesn't count.", "Neighbours in that form: Bi1 has 4 Se (2 at 3.01 and 2 at 3.03 Å) and 2 As at 3.04 Å [BiSe₄As₂ octahedron, angles 82 to 98°]. Bi2 has 2 As at 2.91 and 2.94 Å and 4 Se at 2.95 to 3.22 Å [BiAs₂Se₄ octahedron, angles 79 to 98°]. As has 6 Bi (2 at 2.91, 2 at 2.94 and 2 at 3.04 Å). Se1 has 6 Bi (2 at 2.95, 2 at 3.03 and 2 at 3.22 Å). Se2 has 6 Bi (2 at 3.01, 2 at 3.10 and 2 at 3.12 Å). The shortest Bi–Bi distance is 3.94 Å.", "The other values and the later notes are of the crystal, and not of that form.", "No lower state came from starting with parallel or opposed spins."]}, "run_times": {"relaxation_and_ground_state": ["The learned potential PET-MAD, first guess at the structure, which DFT may not use (12 atoms): 12 s on 4 vCPUs (Intel Xeon).", "Our DFT code, r²SCAN+rVV10 single point, 11 runs (12 atoms): from 9 s (96 k-points, light settings) to 2.6 min (108 k-points, spin-polarised, light settings) on 4 vCPUs, summing to 9.3 min.", "Our DFT code, r²SCAN+rVV10 single point, 5 runs: from 3 s (12 atoms, 7×7×7 k-mesh) to 3 s (24 atoms, 60 k-points, spin-polarised, light settings) on one H100 GPU, summing to 16 s.", "Our DFT code, r²SCAN+rVV10 relaxation, 2 runs (12 atoms): 42 s (7×7×7 k-mesh, 7 steps) and 88 s (5×5×5 k-mesh, spin-polarised, 13 steps) on 16 vCPUs.", "Our DFT code, r²SCAN+rVV10 relaxation, 4 runs (12 atoms): from 5 s (120 k-points, 8 steps) to 9 s (5×5×5 k-mesh, spin-polarised, 17 steps) on one H100 GPU, summing to 25 s.", "Our DFT code, r²SCAN+rVV10 relaxation (12 atoms, 48 k-points, 5 steps): 42 s on 4 vCPUs (Intel Xeon).", "Our DFT code, r²SCAN+rVV10 single point with band energies (12 atoms, 180 k-points, bands at 235 k-points): 4 s on one H100 GPU.", "Our DFT code, r²SCAN+rVV10 single point with density of states (12 atoms, 80 k-points, 640-point k-mesh for the density of states): 3 s on one H100 GPU.", "Our DFT code, r²SCAN+rVV10+SOC single point with density of states (12 atoms, 80 k-points, 640-point k-mesh for the density of states): 5 s on one H100 GPU.", "Together these used 76 vCPU-minutes and 53 s of an H100."]}}